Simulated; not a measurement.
{"formula": "La2YCu2Ga2", "space_group": "R-3m", "property": "Bader charges", "method": {"name": "r²SCAN, with Bader's analysis of the density", "program": "our DFT code", "known_error": "In our tests on over 100 crystals, our DFT code's and VASP's mean charges of an element differed by 0.01 e in the median, and by about 0.3 e at most, in perchlorates, where our DFT code's match a calculation with all the electrons."}, "notes": ["A Bader charge is not an oxidation state: in a salt it's usually smaller, and in an alloy it also counts how the atoms share the space.", "Our own script averages the atoms' charges, and gives any maximum of the density on a bond between two like atoms of a non-metal or metalloid to those atoms.", "Electrons between the atoms, as in an electride, count as an atom's unless the density has a maximum there."], "values": {"mean_charges_e": {"La": 0.81, "Y": 1.66, "Cu": -0.76, "Ga": -0.89}, "mean_basin_volumes_Å3": {"La": 27.1, "Y": 15.7, "Cu": 19.3, "Ga": 22.3}}, "structure": {"cell": {"a": 4.387, "c": 27.522}, "sites": [["La", "6c", 0, 0, 0.1294], ["Y", "3a", 0, 0, 0], ["Cu", "6c", 0, 0, 0.3938], ["Ga", "6c", 0, 0, 0.2693]], "relaxed_in": "r²SCAN", "starting_structure": "a calculated one from the Alexandria database"}, "ground_state": {"method": "r²SCAN", "program": "our DFT code", "energy_above_hull_meV_per_atom": 44, "magnetic_order": "none"}, "run_times": {"this_property": ["Our DFT code, r²SCAN single point with Bader charges (7 atoms, 722 k-points): 24 s on 4 vCPUs (AMD EPYC)."]}}